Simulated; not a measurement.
{"formula": "ZrN", "space_group": "Fm-3m", "property": "the elastic constants, and the bulk, shear and Young's moduli, in a hybrid", "method": {"name": "small strains in a hybrid, starting from the crystal as relaxed in r²SCAN0", "program": "dft", "run_in": "r²SCAN0", "as_run": ["The DFT code strained the relaxed crystal in r²SCAN0. Its stresses are corrected for a coarse k-mesh by runs of r²SCAN. r²SCAN has next to no gap there, so that correction is rough. With unscreened exchange a metal's shear constants may be further off."], "in_general": "The crystal is strained slightly along each independent direction, in the hybrid that relaxed it and its own magnetic order. Each cell's atoms are relaxed on a coarse k-mesh, and r²SCAN's change of stress on a fine one corrects for that, except in a magnetic or correlated insulator, or where a strain nearly closes r²SCAN's gap. The moduli are Hill's means at 0 K. The DFT code relaxes the crystal and each strained cell's atoms, and gives the stresses. Our own scripts combine them and fit the constants."}, "caution": "Some of these results are doubtful; see the notes after them.", "structure": {"cell": {"a": 4.563}, "sites": [["Zr", "4a", 0, 0, 0], ["N", "4b", 0.5, 0.5, 0.5]], "relaxed_in": "r²SCAN0", "starting_structure": "a measured one from the Crystallography Open Database"}, "values": {"bulk_modulus_in_GPa": 282, "shear_modulus_in_GPa": 168, "Young's_modulus_in_GPa": 421}, "notes_on_the_results": {"notes": ["The DFT code strained the relaxed crystal in r²SCAN0. Its stresses are corrected for a coarse k-mesh by runs of r²SCAN. r²SCAN has next to no gap there, so that correction is rough. With unscreened exchange a metal's shear constants may be further off.", "Elastic constants in GPa (atoms relaxed under strains of about 2%): C₁₁ = 592, C₁₂ = 127, C₄₄ = 135.", "A polycrystal, by Hill's mean: bulk modulus 282 GPa, shear modulus 168 GPa, Young's modulus 421 GPa, Poisson's ratio 0.25.", "With 2,744 k-points on the coarse mesh in place of 1,728, the bulk and shear moduli are 282 and 160 GPa, and single strains' stiffnesses move by up to 8%.", "Held at the hybrid's lattice and not its own, and with its atoms relaxed, r²SCAN gives a bulk modulus of 282 GPa and a shear modulus of 163 GPa."], "on_the_method": {"caveats": ["With 2,744 k-points on the coarse mesh in place of 1,728, the bulk and shear moduli are 282 and 160 GPa, and single strains' stiffnesses move by up to 8%."]}}, "run_times": {"this_calculation": ["r²SCAN relaxation in a fixed cell for the elastic constants (2 atoms, 25×25×25 k-mesh, 1 step): 8 s on 4 vCPUs (AMD EPYC).", "r²SCAN relaxation in a fixed cell for the elastic constants, 2 runs (2 atoms, 25×25×25 k-mesh, 1 step): 5 to 6 s each on 16 vCPUs (AMD EPYC).", "r²SCAN0 relaxation in a fixed cell for the elastic constants, 2 runs (2 atoms, 12×12×12 k-mesh, 1 step): 1.9 to 2.7 min each on 16 vCPUs (Intel Xeon).", "r²SCAN single point for the elastic constants, 6 runs (2 atoms): from 3 s (14×14×14 k-mesh) to 18 s (25×25×25 k-mesh) on 4 vCPUs, summing to 51 s.", "r²SCAN0 single point for the elastic constants, 2 runs (2 atoms, 14×14×14 k-mesh): 77 to 90 s each on 16 vCPUs (AMD EPYC).", "Together these used 2.1 vCPU-hours."]}}